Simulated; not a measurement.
{"formula": "Ti8CN7", "space_group": "Fm-3m", "property": "phonon-limited electrical resistivity", "method": {"name": "Harmonic phonons and their coupling to the electrons by linear response in r²SCAN, without spin–orbit coupling, and then the Boltzmann equation, whose result our own script scales to the converged plasma energy", "program": "dft", "known_error": "In our tests it gave 0.35 to 1.6 times the measured resistivities of 37 compounds, and typically 0.85 times."}, "notes": ["The resistivity is the ordered model's. Scattering by disorder is left out, and can far outweigh the phonons', so the disordered alloy's may be many times higher.", "The mesh of phonons stands for a supercell 12 Å wide. The electrons' smearing of 0.4 eV, with which the phonons were calculated, can hide a weak charge-density wave.", "The wire is a square one along an edge of the cubic cell, whose walls scatter every electron diffusely. Wires in other directions may differ: in our two tests on cubic metals, they gave up to 7% more in NiAl, and about twice as much in ReO₃.", "In our tests on 20 superconductors, λ in r²SCAN was typically 1.5 times the value inferred from experiment."], "caution": "Some of these results are doubtful; see the notes after them.", "values": {"resistivity_300K_microohm_cm": 21, "resistivity_rise_300K_percent_per_K": 0.45, "resistivity_77K_microohm_cm": 1.4, "resistivity_of_8nm_wire_along_best_of_three_axes_300K_microohm_cm": 26, "current_weighted_mean_free_path_300K_nm": 4.3, "drude_lifetime_300K_fs": 6.4, "electronic_thermal_conductivity_by_wiedemann_franz_300K_W_per_m_K": 35, "plasma_energy_eV": 6.0, "root_mean_square_fermi_speed_1e6_m_per_s": 0.59, "states_of_both_spins_at_fermi_level_per_eV_per_atom": 0.38, "electron_phonon_coupling_lambda": 0.63, "transport_electron_phonon_coupling": 0.8, "phonon_energy_below_which_half_of_the_transport_coupling_lies_meV": 31, "phonon_energy_below_which_half_of_the_resistivity_at_77K_lies_meV": 24}, "structure": {"cell": {"a": 8.488}, "sites": [["Ti", "8c", 0.25, 0.25, 0.25], ["Ti", "24e", 0.2475, 0, 0], ["C", "4a", 0, 0, 0], ["N", "4b", 0.5, 0.5, 0.5], ["N", "24d", 0, 0.25, 0.25]], "relaxed_in": "r²SCAN", "starting_structure": "an ordered model of a disordered alloy, made by putting other elements into a structure from the Materials Project or the Crystallography Open Database and relaxing it with the learned potential PET-OMat"}, "ground_state": {"method": "r²SCAN", "program": "dft", "energy_above_hull_meV_per_atom": 1, "magnetic_order": "none"}, "notes_on_the_results": {"notes": ["In μΩ cm, the resistivity is 1207 times the transport coupling, λ_tr, over the square of the plasma energy in eV, times 0.82 for how fully 300 K excites the phonons, and times 0.96 for the rest: the current favours the states that scatter least, and the bands change within kT of the Fermi level. The rise with temperature and the value at 77 K are by Ziman's formula, which at 77 K lay 10 to 80% above the full Boltzmann equation in our tests.", "The mean free path isn't scaled to the converged plasma energy, and its convergence with the mesh for the Fermi surface wasn't checked. With an eighth of the points on the mesh for the Fermi surface, the resistivity comes out 2% higher, and the wire's differs by 2%. The full mesh's density of states is within 3% of the converged one. The phonons' own mesh wasn't refined."]}, "run_times": {"this_property": ["r²SCAN single point, 2 runs (16 atoms): 6 s (4×4×4 k-mesh) and 11 s (8×8×8 k-mesh) on 4 vCPUs (AMD EPYC).", "r²SCAN relaxation (16 atoms, 6×6×6 k-mesh, 4 steps): 10 s on 4 vCPUs (AMD EPYC).", "r²SCAN relaxation (16 atoms, 8×8×8 k-mesh, 5 steps): 9 s on 16 vCPUs (AMD EPYC).", "r²SCAN DFPT electron–phonon coupling with its ground state, Boltzmann resistivity and Eliashberg equations (16 atoms, 6×6×6 k-mesh, 2×2×2 q-mesh, 14×14×14 fine k- and q-mesh): 45 min on 60 vCPUs (Intel Xeon).", "Together these used 45 vCPU-hours."]}}